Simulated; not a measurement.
{"formula": "HfNiIrPt", "space_group": "Pmmm", "property": "orbital make-up of the electronic states", "method": {"name": "r²SCAN, with Löwdin's projections of the states", "program": "our DFT code", "known_error": "In our tests on 61 crystals, our DFT code and VASP agreed within 0.05 eV on a centre and 1 point on a share nine times in ten, but another choice of orbitals often changes a share by 10 to 60% of itself, and typically moves a centre by 0.1 eV, or by 0.3 for an early metal's d and 0.7 for a metal's p."}, "notes": ["Our DFT code projects the states on free atoms' orbitals, made orthogonal by Löwdin's method, and our own script averages over energy, so counts and shares are approximate.", "A shell's centre is the mean energy of the middle 80% of its filled states, over all its element's atoms, and its marks are the means around their 10% and 90% points. Its count includes its share of the bonds, so a formally empty shell has one too.", "Energies are from the Fermi level, and states are counted down to −12 eV, or −17 for Hf 5d. A shell may have gaps between its marks, so its centre is a mean and needn't be a level. Weight in a distant band can pull a mark far out, and the centre too.", "Densities of states are of both spins, and are converged to about 5%, except beside narrow peaks and in dips. Those at the Fermi level are averaged over about 0.1 eV, so beside a steep edge they take in its tail.", "The rest of the states lies in shells that aren't named, such as most elements' outer s, or in no orbital, as between the atoms. Most metals' empty p shells aren't projected on, so their neighbours' counts and shares take in part of that weight.", "These states are calculated without spin–orbit coupling, which would split Hf 5d, Ir 5d and Pt 5d.", "The remaining notes are on the crystal's structure and ground state.", "r²SCAN can give a metal moments that are too large, or that the real one lacks, and can choose the wrong order."], "values": {"filled_shells": {"Hf 5d": {"electrons_per_atom": 3.1, "centre_eV": -3.59, "lower_mark_eV": -6.1, "upper_mark_eV": -1.0}, "Ni 3d": {"electrons_per_atom": 8.8, "centre_eV": -1.92, "lower_mark_eV": -3.9, "upper_mark_eV": -0.8}, "Ir 5d": {"electrons_per_atom": 8.0, "centre_eV": -2.99, "lower_mark_eV": -5.4, "upper_mark_eV": -0.9}, "Pt 5d": {"electrons_per_atom": 8.9, "centre_eV": -4.05, "lower_mark_eV": -5.8, "upper_mark_eV": -1.5}}, "states_at_the_fermi_level_per_eV_per_atom": 0.38, "mean_states_per_eV_per_atom_in_ranges_from_the_fermi_level": {"−1.5 to 0 eV": 1.09, "−0.3 to 0 eV": 0.4, "0 to 0.3 eV": 0.49, "0 to 1.5 eV": 0.3}, "shares_at_the_fermi_level_percent": {"Ni 3d": 41, "Ir 5d": 26, "Pt 5d": 16, "Hf 5d": 7, "the rest": 10}, "states_at_the_fermi_level_per_eV_per_atom_of_its_element": {"Hf 5d": 0.1, "Ni 3d": 0.62, "Ir 5d": 0.39, "Pt 5d": 0.24}}, "structure": {"cell": {"a": 3.811, "b": 3.881, "c": 4.004}, "sites": [["Hf", "1a", 0, 0, 0], ["Ni", "1g", 0, 0.5, 0.5], ["Ir", "1f", 0.5, 0.5, 0], ["Pt", "1d", 0.5, 0, 0.5]], "relaxed_in": "r²SCAN", "starting_structure": "a calculated one from the Alexandria database"}, "ground_state": {"method": "r²SCAN", "program": "our DFT code", "energy_above_hull_meV_per_atom": 5, "magnetic_order": "ferromagnetic"}, "notes_on_the_results": {"notes": ["Within 1.5 eV of the Fermi level the density of states, per eV and atom and averaged over about 0.1 eV, is highest (1.83) at −1.35 eV. Within 1.5 eV of the Fermi level it is lowest (0.13) at +0.75 eV."]}, "run_times": {"this_property": ["Our DFT code, r²SCAN single point with density of states (4 atoms, 9×9×9 k-mesh, 4,624-point k-mesh for the density of states, spin-polarised): 32 s on 16 vCPUs (AMD EPYC)."]}}